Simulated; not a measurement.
{"material": "amorphous SiO₂/largely crystalline HfO₂ with an oxide layer of 75% Al and 25% Ga", "family": "dipole layers between amorphous silica and largely crystalline hafnia", "design": {"dopant": "Ga", "codopant": "Al", "share": 75}, "added_cations_1e14_per_cm2": {"Al": 5.44, "Ga": 1.81}, "method": "Learned potentials made this structure. NEP89 quenched the two films, and PET-MAD relaxed them, and then, with every mass set to 25 u, melted the middle of the stack at 5000 K, held it at 3200 K for 4.5 ps, cooled it to 1400 K in 9 ps and then to 100 K, and relaxed it. r²SCAN at 500 eV (PAW, Γ point, dipole correction) then relaxed it for up to 12 steps, towards 0.12 eV/Å. Atoms tagged 0 stayed where the potentials put them, and those tagged 2 moved as one body. The undoped stacks' and crystalline oxides' values were calculated beforehand in the DFT code, with the same PAW files. A threshold shift is the vacuum step of a blank, which is the same stack with a layer of HfO₂, less this stack's.", "check_against_measurements": "This method missed its check: for six elements, differences between mean shifts were 0.32 V off, where 0.25 was allowed and predicting no change gives 0.44. That supports a large change's direction, and not its size. The other quantities are unchecked. Measured with Al alone, in other stacks: +40 mV for each 10¹⁴/cm² (Suarez-Segovia et al., IEEE Electron Device Letters), and +0.12 V for 0.56 nm of its oxide (Zheng et al., IEEE Transactions on Electron Devices, 2022). No measured shift was compared for Ga.", "limits": "There is no silicon channel, gate metal or fixed charge, and the layer was put at the interface by hand. The potentials have no explicit long-range electrostatics. PET-MAD's energies favour large dipoles more than r²SCAN's do, so it probably exaggerates differences between layers. The slab's free faces can set its gap. The melt's height is fixed by an assumed volume for each oxide, which the added thickness mostly repeats.", "note": "This is one small glass. Its step scatters from glass to glass by 0.6 to 1.2 V, depending on the layer, so only the mean of many is a prediction. A state's shares are as the DFT code divides it among the atoms, and another division would give other shares.", "zero_of_the_shifts": "The blank only adds HfO₂ to HfO₂, which should shift nothing, yet its vacuum step lies 0.26 ± 0.05 V from that of the stack with no layer, for an unknown cause. So the zero of these shifts is unsure by about that much, and those from the blank were mostly more negative than the measured ones.", "threshold_shift_of_all_cells_V": {"mean": 0.193, "standard_error": 0.076, "cells": 128, "mean_from_the_stack_with_no_layer": 0.458}, "r2SCAN": {"vacuum_step_hafnia_less_silica_eV": -1.803, "slab_gap_eV": 4.059, "highest_filled_state_shares": {"O": 0.95, "Si": 0.02, "Hf": 0.0, "Al": 0.02, "Ga": 0.0}, "lowest_empty_state_shares": {"O": 0.4, "Si": 0.0, "Hf": 0.6, "Al": 0.0, "Ga": 0.0}, "threshold_shift_V": -0.019, "largest_force_left_eV_per_angstrom": 0.058, "dopants": {"Al": {"effective_coordination_number": 4.04, "oxygen_bond_angstrom": 1.796, "share_of_its_oxygens_on_Si": 0.38, "share_of_its_oxygens_on_Hf": 0.62}, "Ga": {"effective_coordination_number": 4.44, "oxygen_bond_angstrom": 1.9, "share_of_its_oxygens_on_Si": 0.11, "share_of_its_oxygens_on_Hf": 0.89}}, "Si_O_Si_bridges": 43, "oxygens_on_one_Si": 10, "O_O_bonds": 0}, "structure_from_the_learned_potentials": {"cell_angstrom": [10.5, 10.5, 28.0], "elements": "O O Si O O O O O O Si Si Si Si O O Si O Si O O O Si Si O O Si O O Si O O O O Si O Si Si O O Si O O O O O O O O Si O O O Si O O O O Si Si Si Si O Si Si O O O O O Si O O Hf O O Hf O Hf Hf O O O Hf Hf O O Hf O Hf O Hf O O O Hf O Hf O O O O O Hf O O O O O O O O O O O O O O O O Hf O O Hf Hf O O O Hf O O Hf Hf O O O Hf O O Hf Hf O Hf Hf Hf O Al Ga O Al O O O O Ga Al Al O O O O O Al O Al", "tags": "11001001010010001110111011101010100111100110100101100101011000010011101021212121212121112222221211111221222211121111211111121122221122221221212211111111111111111111", "positions_angstrom": [[1.059, 2.776, 12.83], [4.329, 8.751, 9.717], [0.344, 5.976, 6.065], [9.718, 9.804, 5.253], [4.443, 4.315, 10.276], [4.152, 6.838, 7.751], [7.251, 0.693, 5.137], [8.526, 5.073, 11.108], [0.529, 8.757, 7.372], [6.649, 9.674, 12.969], [0.458, 9.596, 8.744], [3.5, 6.407, 6.324], [4.458, 5.77, 10.941], [6.832, 5.11, 6.615], [0.654, 3.058, 7.796], [5.507, 4.121, 6.483], [7.151, 10.089, 9.606], [8.259, 9.276, 10.494], [7.718, 5.83, 8.825], [6.113, 8.684, 7.757], [1.576, 2.049, 10.302], [5.484, 3.274, 9.568], [7.578, 6.193, 10.377], [4.323, 5.068, 5.868], [8.017, 9.773, 12.016], [2.412, 9.675, 13.213], [4.197, 5.683, 12.54], [5.189, 3.599, 7.991], [0.446, 2.12, 9.134], [5.562, 2.706, 5.611], [3.977, 6.906, 14.734], [8.28, 10.356, 7.341], [5.586, 0.226, 12.292], [6.818, 10.139, 8.024], [4.544, 0.043, 5.221], [1.885, 1.77, 11.885], [3.257, 5.771, 13.861], [6.131, 8.128, 13.05], [9.693, 9.51, 9.77], [5.759, 1.071, 5.774], [3.595, 9.379, 7.372], [3.182, 6.671, 10.443], [5.093, 1.833, 10.211], [9.48, 6.137, 6.994], [3.448, 1.842, 12.195], [8.721, 3.647, 7.345], [3.735, 7.748, 5.362], [1.677, 8.912, 9.681], [0.486, 8.895, 5.738], [9.598, 2.698, 9.869], [8.162, 7.663, 10.596], [1.92, 6.02, 6.542], [4.563, 8.34, 8.176], [8.723, 2.776, 12.312], [1.916, 9.595, 5.293], [7.066, 3.349, 10.005], [0.292, 7.362, 5.168], [2.959, 8.302, 10.48], [5.027, 1.68, 11.848], [8.717, 0.44, 5.869], [3.476, 9.358, 5.743], [0.119, 4.393, 5.586], [10.071, 3.192, 6.58], [8.476, 3.429, 10.856], [9.642, 1.796, 5.868], [0.574, 0.648, 8.368], [3.013, 8.709, 12.051], [1.488, 0.26, 12.387], [5.682, 2.904, 12.676], [8.234, 5.179, 7.482], [7.863, 2.92, 15.673], [5.866, 0.78, 7.371], [6.516, 5.887, 21.336], [0.702, 2.962, 17.375], [4.767, 7.0, 21.045], [6.297, 7.029, 17.592], [6.514, 4.514, 22.808], [4.692, 4.351, 18.778], [1.268, 3.223, 22.436], [9.964, 8.475, 19.139], [3.018, 4.514, 22.807], [6.554, 0.533, 19.095], [8.267, 8.473, 22.432], [10.372, 6.862, 14.237], [1.269, 9.728, 20.849], [9.994, 0.454, 19.22], [8.081, 4.248, 18.69], [8.619, 2.493, 18.047], [3.015, 5.887, 21.333], [3.016, 9.764, 22.808], [10.017, 0.64, 21.332], [10.016, 4.516, 22.809], [3.017, 2.073, 22.863], [6.517, 7.323, 22.861], [1.076, 9.752, 18.649], [1.268, 4.478, 20.852], [10.027, 6.999, 17.783], [9.994, 5.353, 19.016], [6.529, 5.621, 19.233], [4.374, 8.072, 17.763], [5.279, 2.262, 15.352], [8.265, 4.478, 20.853], [8.267, 3.223, 22.436], [8.904, 5.638, 14.206], [10.017, 2.075, 22.86], [3.016, 7.323, 22.858], [4.767, 1.752, 21.045], [10.017, 7.326, 22.86], [6.994, 10.143, 14.479], [7.99, 5.423, 17.023], [9.851, 0.991, 14.513], [8.265, 9.728, 20.848], [8.057, 0.154, 16.81], [1.524, 7.834, 17.892], [6.532, 8.53, 18.913], [0.401, 10.464, 16.758], [8.266, 7.003, 21.044], [2.994, 5.711, 19.247], [6.525, 7.717, 15.705], [6.623, 1.718, 16.868], [10.321, 3.361, 15.038], [6.227, 3.226, 18.177], [9.757, 1.88, 16.47], [6.516, 0.637, 21.335], [2.133, 5.08, 16.991], [2.946, 10.497, 19.103], [10.016, 9.766, 22.802], [1.268, 8.473, 22.432], [4.766, 9.725, 20.851], [1.268, 1.755, 21.045], [8.281, 9.702, 18.73], [1.57, 4.124, 18.73], [4.768, 4.476, 20.85], [6.517, 2.073, 22.861], [6.517, 9.764, 22.807], [4.767, 8.471, 22.434], [2.558, 1.99, 15.705], [8.266, 1.754, 21.044], [3.016, 0.638, 21.336], [1.77, 3.702, 15.484], [1.266, 7.003, 21.043], [4.837, 9.825, 18.66], [10.016, 5.888, 21.336], [4.768, 3.222, 22.434], [5.993, 6.272, 10.749], [3.968, 0.991, 15.468], [0.099, 9.899, 14.983], [9.298, 8.585, 14.805], [7.881, 4.716, 15.29], [3.436, 10.288, 14.293], [8.37, 8.128, 17.275], [1.637, 5.78, 13.839], [3.191, 3.071, 18.852], [3.067, 6.727, 17.56], [9.96, 2.462, 13.486], [7.781, 9.07, 15.638], [4.769, 5.66, 17.279], [4.93, 0.392, 16.916], [3.565, 4.258, 14.487], [0.196, 6.511, 16.042], [6.248, 5.119, 14.58], [5.712, 6.974, 14.303], [1.257, 8.805, 14.042], [5.272, 3.63, 14.195]]}, "structure_after_r2SCAN": {"cell_angstrom": [10.5, 10.5, 28.0], "elements": "O O Si O O O O O O Si Si Si Si O O Si O Si O O O Si Si O O Si O O Si O O O O Si O Si Si O O Si O O O O O O O O Si O O O Si O O O O Si Si Si Si O Si Si O O O O O Si O O Hf O O Hf O Hf Hf O O O Hf Hf O O Hf O Hf O Hf O O O Hf O Hf O O O O O Hf O O O O O O O O O O O O O O O O Hf O O Hf Hf O O O Hf O O Hf Hf O O O Hf O O Hf Hf O Hf Hf Hf O Al Ga O Al O O O O Ga Al Al O O O O O Al O Al", "tags": "11001001010010001110111011101010100111100110100101100101011000010011101021212121212121112222221211111221222211121111211111121122221122221221212211111111111111111111", "positions_angstrom": [[0.94, 2.746, 12.877], [4.32, 8.741, 9.721], [0.344, 5.976, 6.065], [9.718, 9.804, 5.253], [4.359, 4.296, 10.263], [4.152, 6.838, 7.751], [7.251, 0.693, 5.137], [8.47, 5.018, 11.04], [0.529, 8.757, 7.372], [6.471, 9.653, 12.835], [0.458, 9.596, 8.744], [3.5, 6.407, 6.324], [4.405, 5.773, 10.865], [6.832, 5.11, 6.615], [0.654, 3.058, 7.796], [5.507, 4.121, 6.483], [7.141, 10.089, 9.601], [8.234, 9.255, 10.482], [7.706, 5.863, 8.797], [6.113, 8.684, 7.757], [1.496, 2.128, 10.314], [5.397, 3.256, 9.548], [7.541, 6.177, 10.35], [4.323, 5.068, 5.868], [7.908, 9.753, 11.988], [2.223, 9.623, 13.108], [4.128, 5.783, 12.474], [5.189, 3.599, 7.991], [0.406, 2.121, 9.113], [5.562, 2.706, 5.611], [3.692, 6.912, 14.618], [8.28, 10.356, 7.341], [5.424, 0.2, 12.148], [6.818, 10.139, 8.024], [4.544, 0.043, 5.221], [1.78, 1.779, 11.877], [3.017, 5.787, 13.693], [5.925, 8.118, 12.867], [9.682, 9.483, 9.773], [5.759, 1.071, 5.774], [3.595, 9.379, 7.372], [3.13, 6.653, 10.344], [4.943, 1.819, 10.14], [9.48, 6.137, 6.994], [3.338, 1.86, 12.206], [8.721, 3.647, 7.345], [3.735, 7.748, 5.362], [1.669, 8.918, 9.649], [0.486, 8.895, 5.738], [9.517, 2.654, 9.79], [8.145, 7.636, 10.614], [1.92, 6.02, 6.542], [4.563, 8.34, 8.176], [8.577, 2.685, 12.187], [1.916, 9.595, 5.293], [6.978, 3.306, 9.94], [0.292, 7.362, 5.168], [2.928, 8.279, 10.431], [4.898, 1.674, 11.772], [8.717, 0.44, 5.869], [3.476, 9.358, 5.743], [0.119, 4.393, 5.586], [10.071, 3.192, 6.58], [8.388, 3.383, 10.76], [9.642, 1.796, 5.868], [0.574, 0.648, 8.368], [2.9, 8.653, 12.002], [1.364, 0.248, 12.263], [5.578, 2.906, 12.558], [8.234, 5.179, 7.482], [7.559, 2.926, 15.47], [5.866, 0.78, 7.371], [6.203, 5.898, 21.081], [0.447, 2.907, 17.188], [4.454, 7.012, 20.79], [5.97, 7.034, 17.351], [6.202, 4.525, 22.553], [4.389, 4.35, 18.528], [0.956, 3.235, 22.181], [9.674, 8.446, 18.91], [2.705, 4.526, 22.552], [6.262, 0.533, 18.87], [7.955, 8.485, 22.177], [10.115, 6.829, 14.003], [0.957, 9.74, 20.594], [9.698, 0.446, 18.954], [7.78, 4.27, 18.443], [8.322, 2.511, 17.839], [2.703, 5.898, 21.078], [2.704, 9.775, 22.553], [9.704, 0.652, 21.077], [9.704, 4.528, 22.554], [2.705, 2.085, 22.608], [6.205, 7.334, 22.606], [0.79, 9.709, 18.411], [0.956, 4.489, 20.597], [9.719, 6.985, 17.514], [9.7, 5.365, 18.776], [6.221, 5.64, 18.981], [4.065, 8.068, 17.524], [4.988, 2.277, 15.18], [7.953, 4.49, 20.598], [7.955, 3.234, 22.18], [8.648, 5.612, 13.968], [9.704, 2.086, 22.605], [2.704, 7.334, 22.603], [4.454, 1.763, 20.79], [9.704, 7.337, 22.605], [6.744, 10.137, 14.347], [7.749, 5.445, 16.788], [9.618, 0.951, 14.357], [7.953, 9.739, 20.593], [7.816, 0.164, 16.616], [1.22, 7.809, 17.618], [6.227, 8.53, 18.669], [0.147, 10.414, 16.549], [7.954, 7.014, 20.789], [2.693, 5.732, 18.983], [6.252, 7.702, 15.48], [6.363, 1.722, 16.666], [10.017, 3.345, 14.905], [5.935, 3.239, 17.956], [9.499, 1.828, 16.331], [6.204, 0.649, 21.08], [1.866, 5.04, 16.718], [2.646, 10.474, 18.863], [9.704, 9.778, 22.546], [0.956, 8.485, 22.177], [4.454, 9.736, 20.596], [0.956, 1.766, 20.79], [7.993, 9.689, 18.498], [1.274, 4.135, 18.478], [4.455, 4.487, 20.595], [6.205, 2.084, 22.606], [6.205, 9.776, 22.552], [4.455, 8.482, 22.179], [2.289, 1.957, 15.5], [7.954, 1.765, 20.789], [2.704, 0.649, 21.081], [1.502, 3.646, 15.211], [0.954, 7.014, 20.788], [4.538, 9.816, 18.425], [9.703, 5.9, 21.081], [4.455, 3.234, 22.179], [5.948, 6.242, 10.677], [3.718, 0.986, 15.297], [-0.157, 9.851, 14.782], [9.045, 8.538, 14.609], [7.634, 4.704, 15.074], [3.228, 10.222, 14.197], [8.081, 8.14, 17.043], [1.406, 5.793, 13.565], [2.89, 3.087, 18.646], [2.769, 6.714, 17.261], [9.763, 2.418, 13.385], [7.531, 9.033, 15.454], [4.478, 5.651, 17.022], [4.673, 0.389, 16.714], [3.313, 4.254, 14.26], [-0.072, 6.443, 15.801], [5.994, 5.131, 14.414], [5.427, 6.952, 14.085], [1.019, 8.767, 13.858], [5.038, 3.641, 14.035]]}, "run_times": ["melt and quench of 2 cells with the learned potential PET-MAD, 64 runs (164 atoms): 2,020 to 6,448 s each on 4 vCPUs (AMD EPYC, Intel Xeon).", "r²SCAN relaxation, 128 runs (164 atoms): 102 to 666 s each on 16 vCPUs (AMD EPYC, Intel Xeon).", "HSE06 single point, 4 runs (164 atoms): 408 to 1,128 s each on 16 vCPUs (AMD EPYC, Intel Xeon)."]}